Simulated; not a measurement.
{"formula": "U3NiRu2Al3", "space_group": "P-62m", "property": "relaxed structure and formation energy", "method": {"name": "r²SCAN", "program": "dft", "known_error": "On compounds of Pa to Cm in our tests, with or without rVV10, it missed over 50 measured formation enthalpies by 0.07 to 0.08 eV per atom and 147 volumes by 2.2% on average."}, "notes": ["A learned potential took the relaxation's first steps, and DFT finished it. No distortion of lower symmetry was looked for, except any that an order of spins or orbitals brings, so the crystal may be unstable against one.", "The values with spin–orbit coupling rest on a further run, with no atom moved and the spins started along c. All the others leave it out. With Pa to Cm we haven't tested the coupling's effect on the formation energy, which can differ much between functionals.", "The hull is built from a list of measured and predicted phases of these elements, in the same method. Most of those were relaxed by a learned potential and then loosely by DFT, which in a few left the potential's cell as it was.", "In our tests the cohesive energies of 22 transition metals missed by 0.4 eV per atom on average, and a compound carries its elements' errors in proportion.", "In our tests the cohesive energies of Th to Cm missed by up to 1 eV per atom.", "The states at the Fermi level are averaged over about 0.1 eV.", "Our list of phases has no other structure of this formula, so none was compared.", "A partly filled 5f shell has several states in r²SCAN, and a calculation can end in one that is up to 0.1 eV per atom above the lowest, with another gap and another ranking of the magnetic orders. In our tests, r²SCAN's volumes for metals with moments on uranium ran from 4% too small to 7% too large.", "The moments on uranium are the spins alone, without the orbital moment, which opposes the spin and is usually as large or larger. The real moments on uranium, and their order, may be quite different, and in many such metals they vanish.", "Uranium has no stable isotope, so this crystal is radioactive.", "DFT can miss strong correlation in the 5f bands of uranium, so the real states at the Fermi level may be quite different.", "r²SCAN can give a metal moments that are too large, or that the real one lacks, and can choose the wrong order."], "caution": "Some of these results are doubtful; see the notes after them.", "structure": {"cell": {"a": 6.878, "c": 3.985}, "sites": [["U", "3f", 0.4237, 0, 0], ["Ni", "1a", 0, 0, 0], ["Ru", "2d", "1/3", "2/3", 0.5], ["Al", "3g", 0.7706, 0, 0.5]], "relaxed_in": "r²SCAN", "before_relaxation": {"source": "a calculated one from the Materials Project", "space_group": "P-62m", "cell": {"a": 6.9, "c": 3.945}, "sites": [["U", "3f", 0.4182, 0, 0], ["Ni", "1a", 0, 0, 0], ["Ru", "2d", "1/3", "2/3", 0.5], ["Al", "3g", 0.7659, 0, 0.5]]}}, "values": {"formation_energy_eV_per_atom": -0.474, "energy_above_hull_meV_per_atom": 47, "cohesive_energy_eV_per_atom": 5.41, "band_gap_eV": 0.0, "states_at_fermi_level_per_eV_per_atom": 0.41, "unenhanced_sommerfeld_coefficient_mJ_per_K2_per_mol_of_atoms": 0.97, "density_g_per_cm3": 10.74, "volume_Å3_per_atom": 18.14, "magnetic_order": "antiferromagnetic", "kind_of_order_is_decided_in_this_method": true, "net_moment_μB_per_formula_unit": 0.0, "formation_energy_with_spin_orbit_eV_per_atom": -0.512, "band_gap_with_spin_orbit_eV": 0.0, "states_at_fermi_level_with_spin_orbit_per_eV_per_atom": 0.49, "dimensions_of_bonding": 3, "is_polar": false, "nearest_neighbours_Å": {"Ni–Al": 2.54, "Ru–Al": 2.72, "U–Ru": 2.86}, "neighbours": {"U": "4 Ru at 2.86 Å, 1 Ni at 2.91 Å, 6 Al (2 at 3.11 and 4 at 3.22 Å) and 4 U at 3.56 Å", "Ni": "6 Al at 2.54 Å and 3 U at 2.91 Å", "Ru": "3 Al at 2.72 Å and 6 U at 2.86 Å", "Al": "2 Ni at 2.54 Å, 2 Ru at 2.72 Å, 2 Al at 2.73 Å and 6 U (2 at 3.11 and 4 at 3.22 Å)"}, "shortest_distances_of_other_pairs_Å": {"Ru–Ru": 3.97, "Ni–Ni": 3.98}, "lowest_mixture_of_other_formulas": [{"formula": "NiRu2Al3", "space_group": "Cmmm", "share_of_atoms": 0.667, "formation_energy_eV_per_atom": -0.782, "structure_is_from": "Alexandria"}, {"formula": "U", "share_of_atoms": 0.333}], "energy_above_that_mixture_meV_per_atom": 47}, "notes_on_the_results": {"notes": ["The formation energy is relative to α-U, ferromagnetic fcc Ni, hcp Ru and fcc Al.", "The relaxed crystal is itself among the listed phases, one from the Materials Project, and the Materials Project or the COD lists a sample in its space group.", "In its magnetic order, a distortion strains the crystal by up to 0.7% and shifts atoms by up to 0.06 Å, which is averaged out in the structure that is given."]}, "run_times": {"relaxation_and_ground_state": ["r²SCAN single point, 4 runs (9 atoms): from 37 s (360 k-points, light settings) to 2.8 min (637 k-points, spin-polarised) on 4 vCPUs (AMD EPYC), summing to 6.4 min.", "r²SCAN single point, 10 runs (spin-polarised): from 33 s (18 atoms, 180 k-points, light settings) to 2.4 min (18 atoms, 300 k-points) on 16 vCPUs (AMD EPYC), summing to 12 min.", "r²SCAN relaxation, 2 runs (spin-polarised): 2.9 min (9 atoms, 360 k-points, 8 steps) and 4.8 min (18 atoms, 180 k-points, 7 steps) on 16 vCPUs (AMD EPYC).", "r²SCAN single point with band energies (18 atoms, 300 k-points, bands at 140 k-points, spin-polarised): 4.1 min on 16 vCPUs (AMD EPYC).", "r²SCAN single point with density of states (18 atoms, 90 k-points, 720-point k-mesh for the density of states, spin-polarised): 81 s on 16 vCPUs (AMD EPYC).", "r²SCAN+SOC single point with density of states (18 atoms, 90 k-points, 720-point k-mesh for the density of states): 15 min on 16 vCPUs (AMD EPYC).", "Together these used 11 vCPU-hours."]}}